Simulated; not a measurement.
{"formula": "Zr2FeAu", "space_group": "P4/mmm", "property": "altermagnetism and spin splitting", "method": {"name": "r²SCAN", "program": "dft", "known_error": "Its classing of a given order agreed with a second analysis for all 137 antiferromagnets in our tests, so it is as sure as the calculated order and structure."}, "notes": ["The values leave out spin–orbit coupling.", "The remaining notes are on the crystal's structure and ground state.", "r²SCAN puts the magnetic metals Cr, Fe and Co too low in energy beside many of their compounds, so one that has been made can seem unstable, most of all where that element is among its competing phases.", "r²SCAN can give a metal moments that are too large, or that the real one lacks, and can choose the wrong order."], "values": {"is_altermagnet": false, "largest_spin_moment_within_a_sphere_μB": 2.12}, "structure": {"cell": {"a": 3.289, "c": 6.801}, "sites": [["Zr", "2g", 0, 0, 0.2279], ["Fe", "1c", 0.5, 0.5, 0], ["Au", "1d", 0.5, 0.5, 0.5]], "relaxed_in": "r²SCAN", "starting_structure": "a calculated one from the Alexandria database"}, "ground_state": {"method": "r²SCAN", "program": "dft", "energy_above_hull_meV_per_atom": 74, "magnetic_order": "antiferromagnetic"}, "notes_on_the_results": {"notes": ["In the calculated order, spins are parallel out to 6.58 Å, and opposed in all of the Fe–Fe pairs at 6.80 Å and in none at 7.35 Å. The real crystal's pattern can be another.", "It isn't an altermagnet, since a translation takes one spin's atoms to the other's, which makes the two spins' bands the same at every k-point. None of the orders that were searched is one."]}}